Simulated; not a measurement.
{"formula": "Nb5Mo4Cr", "space_group": "P4/mmm", "property": "plasma frequency and Fermi velocity", "method": {"name": "r²SCAN", "program": "The DFT code and BoltzTraP2 26.3.1", "known_error": "In our tests on 28 metals, its plasma frequencies missed the measured ones by 13% in the median and were mostly too high, most of all in the magnets Fe and FeSn, at 1.7 and 2.6 times the measured."}, "notes": ["BoltzTraP2 interpolated the bands from 7959 irreducible k-points. The sums over the Fermi surface are at 300 K, without spin–orbit coupling. The plasma frequency is Drude's, unscreened. All electrons are taken to have one mean free path λ, which isn't calculated. Correlations that make electrons heavier are left out.", "These are the figures of the magnetic order that is given, and can change much with that order.", "The remaining notes are on the crystal's structure and ground state.", "r²SCAN puts the magnetic metals Cr, Fe and Co too low in energy beside many of their compounds, so one that has been made can seem unstable, most of all where that element is among its competing phases.", "r²SCAN can give a metal moments that are too large, or that the real one lacks, and can choose the wrong order."], "caution": "The crystal's structure or ground state is in some doubt; see the notes after the results.", "values": {"plasma_frequency_eV": 6.54, "rms_fermi_velocity_1e5_m_per_s": 6.01, "resistivity_times_mean_free_path_1e-16_ohm_m2": 7.89, "lowest_plasma_frequency_eV": 5.37, "highest_plasma_frequency_eV": 7.05, "resistivity_times_mean_free_path_along_best_axis_1e-16_ohm_m2": 6.76, "resistivity_times_mean_free_path_along_worst_axis_1e-16_ohm_m2": 11.9}, "structure": {"cell": {"a": 3.199, "c": 15.971}, "sites": [["Nb", "1a", 0, 0, 0], ["Nb", "2g", 0, 0, 0.2023], ["Nb", "2g", 0, 0, 0.4038], ["Mo", "2h", 0.5, 0.5, 0.1011], ["Mo", "2h", 0.5, 0.5, 0.3034], ["Cr", "1d", 0.5, 0.5, 0.5]], "relaxed_in": "r²SCAN", "starting_structure": "a calculated one from the Alexandria database"}, "ground_state": {"method": "r²SCAN", "program": "dft", "energy_above_hull_meV_per_atom": 57, "magnetic_order": "antiferromagnetic", "kind_of_order_is_decided_in_this_method": false}, "notes_on_the_results": {"notes": ["The plasma frequency is 7.05 eV in the ab plane and 5.37 along c, with a root mean square of 6.54. On their own k-mesh, these sums have 0.74 states per eV and atom at the Fermi level.", "The resistivity times λ is 6.76 × 10⁻¹⁶ Ω m² in the ab plane and 11.9 along c, with a harmonic mean of 7.89.", "The remaining notes are on the crystal's structure and ground state.", "The magnetic order is undecided, since the lowest states are too close to rank with confidence."]}, "run_times": {"this_property": ["r²SCAN single point with band energies, 45 runs (20 atoms, 256 k-points, spin-polarised): from 41 s (bands at 36 k-points) to 2.4 min (bands at 320 k-points) on 16 vCPUs (AMD EPYC), summing to 71 min.", "BoltzTraP2, band interpolation and Boltzmann transport, 5 runs (20 atoms, 52 bands): from 10 s (36 irreducible k-points) to 1.9 min (3,045 irreducible k-points) on 4 vCPUs (AMD EPYC), summing to 2.9 min.", "BoltzTraP2, band interpolation and Boltzmann transport (20 atoms, 52 bands, 7,959 irreducible k-points): 11 min on 32 vCPUs (AMD EPYC).", "Together these used 25 vCPU-hours."]}}